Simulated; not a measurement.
{"formula": "TaMnRuIr", "space_group": "F-43m", "property": "magnetocrystalline anisotropy and orbital moments", "method": {"name": "r²SCAN with spin–orbit coupling, by second variation with a local stand-in for r²SCAN's exchange–correlation kernel in the spins' response", "program": "dft", "known_error": "We haven't tested its orbital moments against measurements."}, "notes": ["Orbital moments are means over a site's atoms, within atomic spheres, in second variation, and positive where parallel to the atom's spin.", "The finest k-mesh has 729 points, with 46 empty bands and a smearing of 0.1 eV.", "The remaining notes are on the crystal's structure and ground state.", "r²SCAN can give a metal moments that are too large, or that the real one lacks, and can choose the wrong order."], "structure": {"cell": {"a": 6.214}, "sites": [["Ta", "4a", 0, 0, 0], ["Mn", "4b", 0.5, 0.5, 0.5], ["Ru", "4c", 0.25, 0.25, 0.25], ["Ir", "4d", 0.75, 0.75, 0.75]], "relaxed_in": "r²SCAN", "starting_structure": "a calculated one from the Alexandria database"}, "values": {"anisotropy_constant_MJ_per_m3": null, "spin_magnetisation_T": 0.95, "orbital_moments_μB": {"spins along a": {"Mn": 0.025, "Ru": 0.014, "Ir": 0.033}}}, "ground_state": {"method": "r²SCAN", "program": "dft", "energy_above_hull_meV_per_atom": 0, "magnetic_order": "ferromagnetic"}, "notes_on_the_results": {"notes": ["Spin–orbit coupling is added to the collinear state by second variation. In r²SCAN the spin moments within atomic spheres are Mn 3.97, Ru 0.53, Ir 0.36 μB.", "The crystal and its order are cubic, so to second order in the coupling no direction is favoured. The fourth-order constant that is left isn't calculated. In a metal it is usually some hundredths of a MJ/m³, but can be much more where an atom has a large orbital moment."]}, "run_times": {"this_property": ["r²SCAN single point with force-theorem magnetic anisotropy (4 atoms, 9×9×9 k-mesh, spin-polarised): 24 s on 4 vCPUs (AMD EPYC)."]}}